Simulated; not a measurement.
{"formula": "TlAsS2", "space_group": "P2_1/c", "property": "the band gap in LAK, TASK, mTASK or HLE17, semilocal stand-ins for a hybrid", "method": {"name": "a meta-GGA made for gaps, starting from the crystal as relaxed in r²SCAN+rVV10", "program": "VASP 6.6.1", "settings": {"functional": "HLE17"}, "run_in": "HLE17", "in_general": "Each meta-GGA is self-consistent on the ground state's structure and magnetic order, without spin–orbit coupling. Against measured gaps, our mean signed errors for s–p semiconductors and for insulators over 4.5 eV were: TASK +0.1 and −0.5 eV, mTASK +0.4 and +0.5, LAK −0.2 and −2.4, HLE17 −0.3 and −1.7, and r²SCAN −0.6 and −2.5. All were low for oxides with empty d shells, and TASK averaged −0.7 in oxides and fluorides. VASP gives the levels, and our own scripts find the band edges. Any check in GPAW calls Libxc through a wrapper of our own for LAK and HLE17, and makes some of its PAW files afresh.", "caveats": ["HLE17's authors scaled its exchange and correlation empirically, partly to match semiconductors' measured band gaps, and this crystal may have been among those used."]}, "values": {"band_gap_in_HLE17_in_eV": 2.06, "excess_of_the_least_direct_gap_over_the_band_gap_in_HLE17_in_eV": 0}, "structure": {"cell": {"a": 6.097, "b": 11.36, "c": 12.3, "beta": 104.65}, "sites": [["Tl", "4e", 0.165, 0.1864, 0.0539], ["Tl", "4e", 0.2677, 0.5572, 0.8992], ["As", "4e", 0.2244, 0.6648, 0.1941], ["As", "4e", 0.4635, 0.0886, 0.8632], ["S", "4e", 0.1874, 0.5577, 0.6497], ["S", "4e", 0.2679, 0.0388, 0.681], ["S", "4e", 0.2788, 0.6851, 0.3754], ["S", "4e", 0.421, 0.2109, 0.3319]], "relaxed_in": "r²SCAN+rVV10", "starting_structure": "a measured one from the Crystallography Open Database"}, "notes_on_the_results": {"notes": ["Band gap in HLE17, by VASP, on the structure that r²SCAN+rVV10 gave: 2.06 eV, direct, at the zone-boundary point k = (0.5, 0, 0). Here k is in the reciprocal axes of the conventional cell.", "Band gap in r²SCAN+rVV10 itself, by our DFT code in the ground state: 1.74 eV, indirect, from a point near k = (0.42, 0.04, −0.42) to Γ."]}, "run_times": {"this_calculation": ["VASP, HLE17 ground state and band-edge search (32 atoms, 12 k-points): 28 min on 16 vCPUs (AMD EPYC)."]}}